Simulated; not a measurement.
{"material": "amorphous Al₅₁Si₂₁Li₁₆Zn₁₂ oxide", "family": "silicate glasses and oxynitrides", "design": {"base": "Al", "second": "Si", "second_percent": 21, "third": "Li", "third_percent": 16, "fourth": "Zn", "fourth_percent": 12, "nitrogen": 0}, "nominal_atomic_percent": {"Al": 21.38, "Li": 6.71, "O": 58.07, "Si": 8.81, "Zn": 5.03}, "method": "One cell of this glass, which learned potentials quenched from the melt and DFT then relaxed. One cell's values scatter about the glass's. Springs kept the hot anions from pairing. So fast a quench leaves more disorder than a real glass has, and the composition may really crystallise or unmix. VASP then calculated the cells in r²SCAN+rVV10 at one k-point, without spin. A cell counts as relaxed if no force is over 0.15 eV/Å. A learned potential proposes how the ions follow a strain or a field, and directions in which it slides are pinned. That can leave one cell's modulus a fifth too high. The moduli are Voigt's averages, an upper bound. Neighbours are counted within 1.32 times the cation's usual distance to its three nearest anions, and their means are over the cations. The mean bond length averages each kind of bond's median. The formation energy is from the elements' crystals and molecules, whose runs had their own cutoff and k-meshes, with no correction. The electrons' responses are plain r²SCAN's. The spectrum is of independent electrons on a finer mesh, with the empty bands raised by HSE06's shift. Tauc's line is fitted where α is 30,000 to 200,000 per cm, and no gap is given where it ends well below the cells' lowest transitions. The index is at 633 nm, from ε∞ in a finite field, with that spectrum's dispersion.", "check_against_measurements": {"summary": "Against measurements on dense films and bulk glasses of oxides and oxynitrides, this method's mean error, and its root-mean-square error in a change, were: density 1% low and 5% (45 cases); Young's modulus 18% low and 21% (29 cases); index 1% high and 3% (34 cases); dielectric constant κ 3% low and 37% (76 cases); Tauc gap 13% low and 23% (31 cases, and 1 with no value). Over amorphous materials of all sorts, they were 1% high and 2% for 50 bond lengths, and 1% high and 13% for 53 coordination numbers. No formation energy or thermal conductivity was compared.", "properties": {"density": {"bar": "met", "least_change_taken_as_resolved": "12%"}, "Young's modulus": {"bar": "missed, with an error in a change of 21% (23% among films), against a bar of 11% and 64% for predicting no change", "least_change_taken_as_resolved": "26%"}, "refractive index": {"bar": "missed, with an error in a change of 4.1% among films, against a bar of 3.5% and 19% for predicting no change", "least_change_taken_as_resolved": "7%"}, "dielectric constant κ": {"bar": "missed, with an error in a change of 37% (45% among films), against a bar of 15% and 90% for predicting no change", "least_change_taken_as_resolved": "57%"}, "Tauc gap": {"bar": "missed, with an error in a change of 23%, against a bar of 9% and 39% for predicting no change", "least_change_taken_as_resolved": "26%"}, "mean bond length": {"bar": "missed, with an error in a change of 2.7% among films, against a bar of 2% and 22% for predicting no change", "least_change_taken_as_resolved": "4%"}, "mean coordination number": {"bar": "missed, with an error in a change of 13% (15% among films), against a bar of 10% and 69% for predicting no change", "least_change_taken_as_resolved": "17%"}}}, "atoms_in_the_cell": {"Al": 21, "Li": 7, "O": 58, "Si": 9, "Zn": 5}, "density_g_per_cm3": 3.027, "youngs_modulus_gpa": 110.457, "mean_coordination": 4.214, "mean_bond_length_angstrom": 1.822, "formation_energy_ev_per_atom": -2.905, "bulk_modulus_gpa": 72.972, "shear_modulus_gpa": 44.263, "failures": [], "structure_from_the_learned_potential": {"cubic_cell_side_angstrom": 10.559, "positions_angstrom": {"Al": [[9.878, 1.551, 8.699], [6.926, 6.931, 3.065], [1.572, 3.97, 5.933], [8.504, 3.941, 7.49], [7.753, 5.147, 10.108], [2.198, 7.782, 9.858], [5.594, 9.745, 3.603], [8.652, 9.0, 3.207], [6.041, 2.858, 8.715], [3.67, 9.046, 6.04], [1.694, 7.982, 2.031], [7.517, 8.39, 0.123], [7.504, 1.349, 3.193], [2.25, 6.422, 4.608], [10.319, 9.931, 0.461], [3.448, 6.079, 7.246], [1.9, 10.526, 7.91], [0.328, 6.219, 7.88], [5.261, 10.046, 0.466], [4.375, 3.143, 6.358], [4.326, 7.628, 2.214]], "Li": [[10.372, 9.042, 8.461], [5.427, 0.364, 6.76], [10.498, 8.353, 5.82], [2.813, 0.33, 1.753], [0.152, 4.581, 9.759], [6.193, 4.718, 5.199], [10.098, 1.378, 6.015]], "O": [[7.039, 10.231, 0.685], [9.208, 0.673, 10.127], [8.071, 4.446, 5.846], [0.181, 0.367, 7.787], [5.045, 3.175, 4.73], [6.868, 1.708, 9.698], [2.672, 2.629, 6.162], [7.381, 10.171, 3.659], [7.562, 6.832, 9.816], [2.872, 7.186, 3.188], [8.468, 2.428, 4.16], [10.493, 3.418, 5.599], [4.194, 0.774, 0.203], [5.742, 1.334, 3.038], [9.886, 7.593, 7.397], [8.091, 1.906, 1.602], [9.692, 5.005, 8.143], [4.746, 3.724, 2.213], [3.118, 7.727, 0.834], [1.055, 6.423, 9.488], [5.428, 6.361, 1.637], [3.198, 7.294, 5.898], [6.908, 4.334, 0.849], [1.743, 5.387, 7.056], [2.771, 1.269, 8.653], [0.499, 6.741, 4.881], [5.631, 7.913, 3.707], [8.568, 7.251, 3.974], [7.201, 4.23, 8.665], [4.49, 4.831, 6.746], [5.555, 2.163, 7.186], [0.879, 8.521, 0.534], [6.735, 5.184, 3.347], [5.696, 8.709, 9.893], [9.188, 8.752, 10.175], [9.542, 4.822, 3.588], [0.16, 6.941, 2.356], [2.507, 2.725, 0.363], [3.179, 1.864, 3.256], [4.567, 9.341, 7.55], [9.748, 10.091, 2.187], [3.843, 7.085, 8.678], [4.732, 9.432, 2.026], [0.377, 3.018, 1.77], [2.262, 10.095, 6.208], [6.3, 7.437, 7.52], [4.587, 10.124, 4.978], [0.704, 1.173, 4.082], [7.728, 8.013, 1.866], [2.123, 4.657, 4.383], [9.949, 9.449, 4.462], [0.188, 2.721, 9.694], [1.68, 9.551, 2.927], [8.868, 2.261, 7.517], [1.036, 0.629, 0.632], [4.523, 3.167, 9.463], [1.807, 8.98, 8.674], [9.338, 5.125, 0.366]], "Si": [[7.775, 1.064, 0.232], [9.103, 3.756, 4.809], [5.163, 8.101, 8.425], [4.667, 2.531, 3.321], [5.888, 4.834, 1.973], [0.979, 2.232, 0.464], [3.535, 1.984, 9.871], [9.984, 6.429, 3.708], [0.343, 10.297, 3.447]], "Zn": [[2.559, 0.983, 4.974], [8.104, 7.221, 7.9], [9.096, 3.738, 1.685], [1.615, 3.098, 3.217], [10.067, 6.971, 0.286]]}}, "structure_relaxed_by_dft": {"cubic_cell_side_angstrom": 10.521, "positions_angstrom": {"Al": [[9.828, 1.54, 8.659], [6.894, 6.898, 3.069], [1.579, 3.937, 5.927], [8.474, 3.934, 7.461], [7.713, 5.136, 10.06], [2.18, 7.754, 9.838], [5.562, 9.734, 3.58], [8.617, 8.958, 3.232], [6.021, 2.849, 8.672], [3.654, 8.999, 6.01], [1.687, 7.96, 2.032], [7.481, 8.362, 0.131], [7.481, 1.334, 3.193], [2.256, 6.374, 4.594], [10.275, 9.905, 0.472], [3.472, 6.034, 7.221], [1.888, 10.477, 7.865], [0.348, 6.2, 7.845], [5.235, 10.026, 0.463], [4.378, 3.102, 6.315], [4.311, 7.605, 2.213]], "Li": [[10.317, 9.021, 8.441], [5.449, 0.342, 6.705], [0.117, 8.42, 5.847], [2.801, 0.323, 1.749], [0.161, 4.579, 9.735], [6.15, 4.713, 5.196], [10.026, 1.347, 5.978]], "O": [[7.011, 10.195, 0.705], [9.171, 0.667, 10.093], [8.036, 4.449, 5.826], [0.171, 0.358, 7.745], [5.027, 3.128, 4.684], [6.833, 1.711, 9.676], [2.677, 2.591, 6.133], [7.347, 10.128, 3.679], [7.51, 6.817, 9.768], [2.86, 7.158, 3.181], [8.43, 2.411, 4.168], [10.462, 3.41, 5.583], [4.172, 0.795, 0.205], [5.717, 1.293, 2.995], [9.89, 7.581, 7.357], [8.064, 1.91, 1.611], [9.657, 5.001, 8.11], [4.712, 3.692, 2.176], [3.112, 7.698, 0.832], [1.055, 6.392, 9.462], [5.405, 6.341, 1.63], [3.212, 7.248, 5.879], [6.872, 4.303, 0.823], [1.764, 5.353, 7.041], [2.748, 1.258, 8.61], [0.516, 6.718, 4.886], [5.598, 7.894, 3.696], [8.526, 7.22, 3.989], [7.167, 4.221, 8.623], [4.511, 4.795, 6.686], [5.564, 2.136, 7.146], [0.877, 8.507, 0.538], [6.705, 5.145, 3.326], [5.686, 8.701, 9.847], [9.148, 8.722, 10.136], [9.509, 4.808, 3.578], [0.151, 6.928, 2.361], [2.485, 2.75, 0.339], [3.151, 1.819, 3.212], [4.544, 9.321, 7.516], [9.699, 10.052, 2.193], [3.867, 7.043, 8.64], [4.697, 9.406, 2.014], [0.36, 3.027, 1.772], [2.205, 9.996, 6.162], [6.311, 7.459, 7.456], [4.546, 10.11, 4.955], [0.688, 1.194, 4.078], [7.705, 7.978, 1.874], [2.121, 4.615, 4.372], [9.914, 9.423, 4.475], [0.159, 2.715, 9.658], [1.675, 9.525, 2.939], [8.816, 2.247, 7.476], [1.028, 0.639, 0.651], [4.495, 3.176, 9.393], [1.815, 8.941, 8.642], [9.29, 5.121, 0.366]], "Si": [[7.743, 1.065, 0.245], [9.069, 3.746, 4.798], [5.161, 8.081, 8.382], [4.634, 2.493, 3.274], [5.853, 4.806, 1.946], [0.963, 2.244, 0.469], [3.509, 1.994, 9.822], [9.949, 6.415, 3.722], [0.332, 10.274, 3.445]], "Zn": [[2.573, 0.939, 4.944], [8.111, 7.205, 7.862], [9.047, 3.746, 1.693], [1.567, 3.045, 3.249], [10.02, 6.953, 0.291]]}}, "run_times": ["melt and quench on the learned potential PET-MAD-S 1.6 (with VASP's single points, to correct its pressure), 6 runs (97 to 101 atoms): 9,764 to 11,131 s each on 4 vCPUs (AMD EPYC).", "r²SCAN+rVV10 relaxation in VASP, 6 runs (97 to 101 atoms): 378 to 949 s each on 16 vCPUs (AMD EPYC, Intel Xeon).", "r²SCAN response to a field in VASP, 4 runs (97 to 101 atoms): 651 to 940 s each on 16 vCPUs (AMD EPYC, Intel Xeon).", "r²SCAN+rVV10 force constants in VASP, 4 runs (97 to 101 atoms): 861 to 1,508 s each on 16 vCPUs (AMD EPYC).", "r²SCAN+rVV10 elastic constants in VASP, 6 runs (97 to 101 atoms): 1,236 to 2,686 s each on 16 vCPUs (AMD EPYC).", "HSE06 levels in VASP, 4 runs (97 to 101 atoms): 100 to 163 s each on 16 vCPUs (AMD EPYC).", "r²SCAN optical spectrum in VASP, 4 runs (97 to 101 atoms): 306 to 651 s each on 16 vCPUs (AMD EPYC, Intel Xeon)."]}